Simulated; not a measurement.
{"formula": "Y2HfO5", "space_group": "C2/c", "property": "elastic stiffness", "method": {"name": "r²SCAN, from the stresses under strains of about 1% with the atoms relaxed, at 0 K", "program": "dft", "known_error": "In our tests of r²SCAN on semiconductors and insulators without moments, the bulk modulus was typically 6% from the measured one (167 crystals), and the shear modulus 4%, mostly too high (57)."}, "notes": ["The constants are the independent ones, in Voigt's notation, with x along a and y in the plane of a and b.", "The first three moduli are a polycrystal's, as Hill's means of Reuss's and Voigt's bounds, and they give the sound speeds and the Debye temperature. The hydrostatic bulk modulus is a single crystal's, in the limit of zero pressure. The minimum conductivity is Cahill's estimate of what vibrations alone would carry in the same solid fully disordered, at high temperature, and isn't the crystal's.", "An elastically stable crystal can still have unstable vibrations.", "The values leave out spin–orbit coupling.", "The remaining notes are on the crystal's structure and ground state.", "The gap in r²SCAN is typically 20 to 30% too narrow, by our tests."], "caution": "The crystal's structure or ground state is in some doubt; see the notes after the results.", "structure": {"cell": {"a": 11.781, "b": 5.483, "c": 7.63, "beta": 113.63}, "sites": [["Y", "8f", 0.1397, 0.4939, 0.2527], ["Hf", "4a", 0, 0, 0], ["O", "4e", 0, 0.1773, 0.25], ["O", "8f", 0.0747, 0.3261, 0.9573], ["O", "8f", 0.174, 0.1541, 0.6461]], "relaxed_in": "r²SCAN", "starting_structure": "a calculated one from the Materials Project"}, "values": {"bulk_modulus_GPa": 153, "shear_modulus_GPa": 62.0, "young_modulus_GPa": 164, "poisson_ratio": 0.32, "elastically_stable": true, "elastic_constants_GPa": {"C11": 271, "C12": 130, "C13": 117, "C22": 261, "C23": 79.2, "C33": 215, "C44": 51.4, "C55": 65.3, "C66": 70.0, "C15": 21.1, "C25": 13.9, "C35": -28.6, "C46": 8.3}, "density_g_per_cm3": 6.42, "hydrostatic_bulk_modulus_GPa": 150, "bulk_modulus_bounds_GPa": [150, 156], "shear_modulus_bounds_GPa": [58.6, 65.4], "universal_anisotropy_index": 0.61, "bulk_over_shear_modulus": 2.47, "young_moduli_along_x_y_z_GPa": [162, 194, 139], "linear_compressibilities_along_x_y_z_per_TPa": [1.16, 2.24, 3.26], "longitudinal_sound_speed_km_per_s": 6.06, "transverse_sound_speed_km_per_s": 3.11, "mean_sound_speed_km_per_s": 3.48, "debye_temperature_K": 429, "minimum_lattice_thermal_conductivity_W_per_m_K": 1.2}, "ground_state": {"method": "r²SCAN", "program": "dft", "energy_above_hull_meV_per_atom": 65, "magnetic_order": "none"}, "notes_on_the_results": {"notes": ["The remaining notes are on the crystal's structure and ground state.", "Another structure of this formula, one from the Materials Project in space group Pnma, lies 33 meV per atom below the crystal."]}, "run_times": {"this_property": ["r²SCAN relaxation in a fixed cell for the elastic constants, 9 runs (16 atoms, 100 k-points): from 7 s (1 step) to 35 s (5 steps) on 16 vCPUs, summing to 3.3 min."]}}